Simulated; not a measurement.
{"formula": "Y6PdBr10", "space_group": "P-1", "property": "spin–orbit splittings at the band edges", "method": {"name": "r²SCAN with spin–orbit coupling", "program": "dft", "known_error": "In our tests on 11 semiconductors with no atom heavier than tellurium, r²SCAN's split-off energies were typically 5% under the measured ones (in Carrier and Wei, arXiv:cond-mat/0403409), while its gaps are usually too narrow, and its spin splittings have had only one test against measurement (Sakano et al., arXiv:1205.3005)."}, "notes": ["The bands, and so the gap, were made self-consistent with spin–orbit coupling, with no atom moved.", "The crystal has an inversion, which with time reversal keeps every level twofold, so no band's spins are split.", "Coordinates of k are in the reciprocal axes of the conventional cell."], "caution": "The crystal's structure or ground state is in some doubt; see the notes after the results.", "structure": {"cell": {"a": 7.213, "b": 9.058, "c": 9.062, "alpha": 108.76, "beta": 97.17, "gamma": 106.13}, "sites": [["Y", "2i", 0.0227, 0.6912, 0.9009], ["Y", "2i", 0.1254, 0.0423, 0.7455], ["Y", "2i", 0.3742, 0.1437, 0.1847], ["Pd", "1a", 0, 0, 0], ["Br", "2i", 0.0898, 0.371, 0.8206], ["Br", "2i", 0.2016, 0.7288, 0.637], ["Br", "2i", 0.2673, 0.084, 0.4645], ["Br", "2i", 0.373, 0.4702, 0.2781], ["Br", "2i", 0.4479, 0.8182, 0.0881]], "relaxed_in": "r²SCAN+rVV10", "starting_structure": "a calculated one from the Materials Project"}, "values": {"r²SCAN_gap_without_the_coupling_eV": 0.45, "r²SCAN_gap_with_the_coupling_eV": 0.45, "valence_top_at": "zone-boundary point k = (0.5, 0, 0)", "conduction_bottom_at": "zone-boundary point k = (0.5, −0.5, 0)", "valence_spin_splitting_meV": 0, "valence_spin_splitting_coefficient_α_eV_Å": 0, "conduction_spin_splitting_meV": 0, "conduction_spin_splitting_coefficient_α_eV_Å": 0}, "ground_state": {"method": "r²SCAN+rVV10", "program": "dft", "energy_above_hull_meV_per_atom": 14, "magnetic_order": "none"}, "notes_on_the_results": {"notes": ["Without the coupling, neither edge is a threefold level that lies clear of the other bands, so no split-off energy is given.", "The remaining notes are on the crystal's structure and ground state.", "In r²SCAN+rVV10, a gap as narrow as this crystal's is often half the real one, or less."]}, "run_times": {"this_property": ["r²SCAN single point, 2 runs (17 atoms): 11 s (36 k-points) and 14 s (80 k-points) on 16 vCPUs (AMD EPYC).", "r²SCAN single point with band energies, 3 runs (17 atoms, 48 k-points): from 14 s (bands at 15 k-points) to 25 s (bands at 155 k-points) on 16 vCPUs (AMD EPYC), summing to 56 s.", "r²SCAN+SOC single point with band energies (17 atoms, 36 k-points, with a search for the band edges over many further k-points): 28 s on 16 vCPUs (AMD EPYC).", "Together these used 29 vCPU-minutes."]}}